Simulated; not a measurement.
{"formula": "La7CoCl12", "space_group": "R-3", "property": "spin–orbit splittings at the band edges", "method": {"name": "r²SCAN with spin–orbit coupling", "program": "dft", "known_error": "In our tests on 11 semiconductors with no atom heavier than tellurium, r²SCAN's split-off energies were typically 5% under the measured ones (in Carrier and Wei, arXiv:cond-mat/0403409), while its gaps are usually too narrow, and its spin splittings have had only one test against measurement (Sakano et al., arXiv:1205.3005)."}, "notes": ["The bands, and so the gap, were made self-consistent with spin–orbit coupling, with no atom moved.", "The crystal has an inversion, which with time reversal keeps every level twofold, so no band's spins are split.", "Coordinates of k are in the reciprocal axes of the conventional cell."], "caution": "The crystal's structure or ground state is in some doubt; see the notes after the results.", "structure": {"cell": {"a": 14.703, "c": 10.62}, "sites": [["La", "3a", 0, 0, 0], ["La", "18f", 0.0333, 0.1675, 0.3525], ["Co", "3b", 0, 0, 0.5], ["Cl", "18f", 0.0214, 0.5771, 0.1561], ["Cl", "18f", 0.0361, 0.1656, 0.8356]], "relaxed_in": "r²SCAN+rVV10", "starting_structure": "a calculated one from the Alexandria database"}, "values": {"r²SCAN_gap_without_the_coupling_eV": 0.28, "r²SCAN_gap_with_the_coupling_eV": 0.26, "valence_top_at": "Γ", "conduction_bottom_at": "near k = (0.17, 0.17, 0)", "valence_spin_splitting_meV": 0, "valence_spin_splitting_coefficient_α_eV_Å": 0, "conduction_spin_splitting_meV": 0, "conduction_spin_splitting_coefficient_α_eV_Å": 0}, "ground_state": {"method": "r²SCAN+rVV10", "program": "dft", "energy_above_hull_meV_per_atom": 109, "magnetic_order": "none"}, "notes_on_the_results": {"notes": ["Without the coupling, the valence edge at the zone-boundary point k = (0.5, 0, 0.5) has three levels within 250 meV. With it, the second pair of levels there lies 225 meV lower than the first, and the third 270 meV lower. The closest fit to one threefold level has a split-off energy of 69 meV. That doesn't count as a value, since unrelated levels can fit an energy so far under their spread by chance.", "Without the coupling, the conduction edge isn't a threefold level that lies clear of the other bands, so it gets no split-off energy.", "The remaining notes are on the crystal's structure and ground state.", "In r²SCAN+rVV10, a gap as narrow as this crystal's is often half the real one, or less."]}, "run_times": {"this_property": ["r²SCAN single point (20 atoms, 3×3×3 k-mesh): 10 s on 4 vCPUs (AMD EPYC).", "r²SCAN single point (20 atoms, 4×4×4 k-mesh): 17 s on 16 vCPUs (Intel Xeon).", "r²SCAN single point with band energies, 2 runs (20 atoms, 54 k-points): 15 s (bands at 41 k-points) and 27 s (bands at 31 k-points) on 16 vCPUs.", "r²SCAN+SOC single point with band energies (20 atoms, 3×3×3 k-mesh, with a search for the band edges over many further k-points): 42 s on 16 vCPUs (Intel Xeon).", "Together these used 28 vCPU-minutes."]}}